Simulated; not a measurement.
{"formula": "Lu2Ti4O11", "space_group": "C2/c", "property": "point defect", "of": {"defect": "Lu vacancy"}, "method": {"name": "r²SCAN supercell at one k-point, searched from several starting structures in PBEsol, corrected for its size, and set against HSE06's band edges", "program": "VASP 6.6.1, with our DFT code for the band edges and the permittivity, and pydefect 0.10.1 for the correction"}, "notes": ["Charges from +3 to −3 were calculated, in a supercell of 102 atoms whose images lie 10.0 Å apart. There, at one mean-value k-point, away from Γ, VASP relaxed 68 defect structures with PBEsol, and then, with r²SCAN, the best at each charge that the defect held. A relaxation stops, often at its first step in the second functional, once it is predicted to gain under 4 meV more in the first or 8 meV in the second, and that gain is counted. One that runs out of steps may have up to 50 meV left. The size correction (after Kumagai and Oba) uses a static permittivity of 18 to 47 by axis.", "At a charge of −1 or above, the vacancy's holes can bond the anions around it in many ways. So further starting structures brought those anions together, or moved one towards the empty site. The most promising new structures, if any, were also relaxed in r²SCAN, and count where it finds them clearly lower. A still lower one isn't ruled out.", "The remaining notes are on the crystal's structure and ground state.", "In a wide-gap oxide of Ti, V, Nb, Ta, Mo or W, the gap in r²SCAN is typically 0 to 15% below the measured edge of absorption, by our tests."], "caution": "Some of these results are doubtful; see the notes after them.", "structure": {"cell": {"a": 13.235, "b": 4.991, "c": 12.79, "beta": 111.08}, "sites": [["Lu", "8f", 0.1883, -0.0021, 0.1156], ["Ti", "8f", 0.0319, 0.4815, 0.4031], ["Ti", "8f", 0.1118, 0.0161, 0.8236], ["O", "4e", 0, 0.6819, 0.25], ["O", "8f", 0.0427, 0.1607, 0.1681], ["O", "8f", 0.0763, 0.3504, 0.5551], ["O", "8f", 0.1275, 0.2024, 0.9545], ["O", "8f", 0.1641, 0.3103, 0.39], ["O", "8f", 0.2202, 0.1539, 0.7885]], "relaxed_in": "r²SCAN", "starting_structure": "a guess, made by putting other elements into another crystal's structure, and relaxing or resizing it with learned potentials"}, "values": {"host_band_gap_eV": 4.81, "stable_charges": [3, 2, 1, -3], "further_charges_may_be_stable": true, "transition_levels": [{"charges": "+3/+2", "above_valence_band_eV": 0.57, "below_conduction_band_eV": 4.23}, {"charges": "+2/+1", "above_valence_band_eV": 1.56, "below_conduction_band_eV": 3.25}, {"charges": "+1/-3", "above_valence_band_eV": 1.58, "below_conduction_band_eV": 3.22}], "formation_energy_with_fermi_level_at_valence_band_top_eV": {"+3": 2.24, "+2": 2.81, "+1": 4.37, "0": 6.01, "-1": 8.07, "-3": 10.71}, "formation_energy_with_fermi_level_in_mid_gap_eV": 3.5, "growth_for_these_energies": {"favours_the_defect": "most", "chemical_potentials_from_elements_at_0_K_eV": {"Lu": -8.26}, "in_equilibrium_with": ["O₂ gas at 1000 K and 1 bar", "solid TiO₂ from the Materials Project", "solid Lu₂Ti₂O₇ (structure by analogy)"]}, "opposite_growth": {"chemical_potentials_from_elements_at_0_K_eV": {"Lu": -4.23}, "in_equilibrium_with": ["solid TiO₂ from the Materials Project", "solid Lu₂Ti₂O₇ (structure by analogy)", "solid Lu₃Ti₄O₁₂ (structure by analogy)"], "adds_to_formation_energy_eV": 4.03}, "unpaired_electrons": {"+3": 0, "+2": 1, "+1": 2, "-3": 0}, "capture_of_a_carrier": {"charge_before": 1, "captures": "electron", "zero_phonon_line_eV": 3.16, "relaxation_energy_eV": 1.8, "mean_phonon_energy_meV": 77, "huang_rhys_factor": null, "classical_barrier_to_nonradiative_capture_eV": 0.26, "emission_peak_if_radiative_eV": 1.36, "emission_width_at_300_K_eV": 0.92}}, "ground_state": {"method": "r²SCAN", "program": "our DFT code", "energy_above_hull_meV_per_atom": 5, "magnetic_order": "none"}, "notes_on_the_results": {"notes": ["Aligned by the mean electrostatic potential, HSE06's valence-band top lies 0.70 eV below r²SCAN's, and its conduction-band bottom 0.59 eV above r²SCAN's, whose gap is 3.51 eV with the supercell's settings. Unless it is said below, a deep level stays put while those edges move, so its depth changes by that edge's shift.", "The level (+1/−3) takes more than one electron at once (negative U), and there the charge 0 lies 0.06 eV higher, −1 lies 0.53 eV higher and −2 lies 0.26 eV higher with its hole self-trapped (and its self-interaction taken out).", "At a charge of −3, its 6 nearest O (at first 2.18 to 2.40 Å away) move about 0.1 Å outwards. At a charge of +1, with two unpaired electrons and 95% of the atoms' spin on two O, one O atom nearby moves 1.2 Å towards the site, and then has 1 O at 1.22 Å, while one other O atom moves 0.9 Å towards the site. At a charge of +2, with one unpaired electron and 76% of the atoms' spin on two O, one O atom nearby moves 3.1 Å, into the empty site, and then has 2 O at 1.34 to 1.37 Å. At a charge of +3, one O atom nearby moves 2.8 Å, into the empty site, and then has 2 O at 1.32 to 1.35 Å.", "At a charge of −1 it or the atoms near it can rearrange, but the best such structure that was found misses being stable by 0.53 eV where it comes nearest: one O atom nearby moves 1.0 Å, and then has 1 O at 1.45 Å, while one other O atom moves 0.7 Å.", "These energies put the crystal 5 meV per atom above its competing phases of other formulas, which is within the functional's error, so it is taken as level with them, which narrows the chemical potentials' range or fixes them.", "At a charge of +1 the defect can capture an electron from the conduction-band bottom, which frees 3.16 eV. The atoms then move, by 4.8 amu^½ Å in mass-weighted distance, and give 1.80 eV to phonons, so the emission peaks at 1.36 eV. Of that relaxation, 0.32 eV is the correction for the cell's size, mostly for the ions' polarisation beyond it. The motion and its forces are only those within the cell. By the forces that set off that motion, the phonons' mean energy is 77 meV, and so the Huang–Rhys factor is 23. That makes the band 0.88 eV wide at half its height in the cold, and 0.92 eV at 300 K. The two states' parabolas cross 0.26 eV up, which is the classical barrier to capture without light. Any error in HSE06's gap passes into these energies. This capture is at the level (+1/0), 1.65 eV above the valence-band top and 3.16 eV below the conduction-band bottom. That isn't among the levels above, since the state at a charge of 0 misses being stable by 0.06 eV where it comes nearest. In that state, with one unpaired electron and 90% of the atoms' spin on two O, one O atom nearby moves 1.1 Å, and then has 1 O at 1.32 Å, while one other O atom moves 0.7 Å. Stiff modes rule the phonons' mean energy, and far softer ones the atoms' motion, so that Huang–Rhys factor can't be trusted. The electron is taken from its band's edge, though by this method it first traps itself in this crystal, by 0.57 eV, which would lower the zero-phonon line by as much. In our tests in GaN, this method's emission peaks were 0.15 to 0.9 eV too low.", "With the Fermi level at the conduction-band bottom, Ti on Lu's site and a distant vacancy of Ti together cost 1.2 eV less, so there this vacancy may turn into such a pair.", "With the Fermi level at the valence-band top, the formation energy is 9.39 eV at a charge of −2. By these runs that charge is never stable.", "O₂ is taken as no richer than at 1000 K and 1 bar, and all else is at 0 K. With the Fermi level less than 1.24 eV below the conduction-band bottom its energy is below zero, so it would form until it had pushed the Fermi level back.", "The level (+3/+2) lies inside r²SCAN's own valence band, and would leave the gap if it moved with that edge to HSE06's. By this method, the last hole at a charge of +3 is bound hardly more deeply, if at all, than one that traps itself in the perfect crystal, which gains 0.67 eV with its self-interaction avoided. So it may belong or pass to the host, and that charge may not be stable. Each charge's spin was chosen at a k-point that splits degenerate levels, and in PBEsol unless another came close there, so a higher one may be the true one. Only the nearest neighbours are listed, so longer bonds may be left out. In such a compound of Ti, HSE06's gap may be too wide as well as too narrow, and the levels' depths err with it. The edges' error also passes into the formation energies of charged states, and of those with a shallow or localised carrier."], "on_the_method": {"known_error": "This sort of defect wasn't checked systematically, but donors' levels deeper than 0.1 eV were 0.4 eV from measured ones on average, and anion vacancies' 0.6 eV; formation energies were 0.5 eV off for Schottky and Frenkel pairs, nearly all in halides, and a like calculation of neutral oxygen vacancies was 0.8 eV off."}}, "run_times": {"this_property": ["Our DFT code, r²SCAN single point (34 atoms, 30 k-points): 36 s on 4 vCPUs (Intel Xeon).", "Our DFT code, HSE06 single point with band energies (34 atoms, 25 k-points, bands at 5 k-points): 3.6 min on 16 vCPUs (AMD EPYC).", "Our DFT code, r²SCAN single point with band energies (34 atoms, 54 k-points, bands at 4 k-points): 7 s on 16 vCPUs (AMD EPYC).", "Our DFT code, r²SCAN DFPT Γ-point phonons, permittivity and Born charges with their ground state (34 atoms, 30 k-points, further k-points of its own for the field's response): 2.1 min on 16 vCPUs (AMD EPYC).", "pydefect, finite-size charge corrections, 85 runs: 2 to 6 s each on 4 vCPUs (AMD EPYC), summing to 3.4 min.", "Its runs, timed or not, include those on the perfect crystal, and any on an element, but not those behind its hull of competing phases."]}}